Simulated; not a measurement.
{"formula": "CuInF6", "space_group": "R-3", "property": "Bader charges", "method": {"name": "r²SCAN, with Bader's analysis of the density", "program": "our DFT code", "known_error": "In our tests on over 100 crystals, our DFT code's and VASP's mean charges of an element differed by 0.01 e in the median, and by about 0.3 e at most, in perchlorates, where our DFT code's match a calculation with all the electrons."}, "notes": ["A Bader charge is not an oxidation state: in a salt it's usually smaller, and in an alloy it also counts how the atoms share the space.", "Our own script averages the atoms' charges, and gives any maximum of the density on a bond between two like atoms of a non-metal or metalloid to those atoms.", "The remaining notes are on the crystal's structure and ground state.", "r²SCAN can choose the wrong magnetic order, or give one to a crystal that really has none."], "caution": "The crystal's structure or ground state is in some doubt; see the notes after the results.", "structure": {"cell": {"a": 5.01, "c": 13.77}, "sites": [["Cu", "3a", 0, 0, 0], ["In", "3b", 0, 0, 0.5], ["F", "18f", 0.0216, 0.3663, 0.7462]], "relaxed_in": "r²SCAN", "starting_structure": "a calculated one, made by putting other elements into a structure from the Materials Project or the Crystallography Open Database and relaxing it with the learned potential PET-OMat"}, "values": {"mean_charges_e": {"Cu": 1.81, "In": 2.25, "F": -0.68}, "mean_basin_volumes_Å3": {"Cu": 6.9, "In": 11.1, "F": 13.6}}, "ground_state": {"method": "r²SCAN", "program": "our DFT code", "energy_above_hull_meV_per_atom": 9, "magnetic_order": "antiferromagnetic"}, "notes_on_the_results": {"notes": ["The remaining notes are on the crystal's structure and ground state.", "Without a U, the gap in r²SCAN of a compound with moments on an open d shell can be several times too narrow."]}, "run_times": {"this_property": ["Our DFT code, r²SCAN single point with Bader charges (16 atoms, 256 k-points, spin-polarised): 12 s on 16 vCPUs (AMD EPYC)."]}}